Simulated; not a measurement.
{"formula": "Y3C4", "space_group": "P4/mnc", "property": "a calculation that gave no result", "of": {"calculation": "a search for hops in a learned potential", "settings": {"ion": "Y", "by": "interstitial"}}, "method": {"name": "a search for hops in a learned potential, for the crystal as relaxed in r²SCAN", "program": "UPET 0.3.1, and the DFT code"}, "structure": {"cell": {"a": 8.118, "c": 16.002}, "sites": [["Y", "2a", 0, 0, 0], ["Y", "4e", 0, 0, 0.3127], ["Y", "8h", 0.202, 0.4044, 0], ["Y", "16i", 0.0998, 0.7117, 0.1466], ["C", "4e", 0, 0, 0.1573], ["C", "4e", 0, 0, 0.4595], ["C", "8g", 0.3503, 0.8503, 0.25], ["C", "8h", 0.1058, 0.6954, 0], ["C", "16i", 0.0982, 0.3064, 0.3264]], "relaxed_in": "r²SCAN", "starting_structure": "a calculated one from the Materials Project"}, "ground_state": {"method": "r²SCAN", "program": "dft", "energy_above_hull_meV_per_atom": 0, "magnetic_order": "none"}, "notes_on_the_results": {"notes": ["No barrier is given for interstitial Y, since the search in the learned potential failed to reach the saddle of a hop that may decide the barrier, and a second search, in PET-OMat, gave no sound path either. So DFT had no sound path to calculate. The search ran in the learned potential PET-MAD, in a supercell of 70 atoms that repeats every 8.1 Å, with the crystal's lattice held. The interstitial and its saddles were then relaxed again in a cell of 280 atoms (16.2 Å), whose energies are given. The interstitial can rest in several forms. Form A is at (0.22, 0.05, 0.41), with 4 C at 2.27 to 2.46 Å and 4 Y at 2.64 to 2.94 Å. Form B, which is 0.36 eV higher, is at (0.08, 0.48, 0.08), with 4 C at 2.24 to 2.59 Å and 4 Y at 2.56 to 2.96 Å. Form C, which is 0.54 eV higher, is at (0.15, 0.22, 0.08), with 4 C at 2.24 to 2.44 Å and 4 Y at 2.67 to 2.79 Å. Energies are counted from the interstitial's lowest form. The interstitial's lowest hops are one from form A to form B, in which 2 atoms move together, by 2.68 and 1.76 Å, with its saddle at 0.47 eV; one from form A to form A, of 2.64 Å in the ab plane, at 0.48 eV; one from form A to form B, in which 2 atoms move together, by 2.78 and 2.68 Å, at 0.51 eV; one from form A to form B, in which 2 atoms move together, by 4.13 and 2.78 Å, at 0.52 eV; one from form A to form B, in which 2 atoms move together, by 4.49 and 1.76 Å, at 0.52 eV. Of 160 candidate hops, 17 were followed to a saddle. As the potential relaxes them, without DFT, the hops that it followed to a saddle cross the crystal in the ab plane at 0.51 eV, which is at best an upper limit. That figure doesn't count as a value. Halfway along, and roughly relaxed by the potential in the smaller cell, 3 hops whose saddles weren't reached lie at 0.23 eV, 0.46 eV and 0.47 eV. The search broke down there, so that is no result. The search was then repeated with PET-OMat as the potential. As the potential relaxes them, without DFT, the hops that it followed to a saddle cross the crystal along a, or along a like direction in a separate row at 0.46 eV, which is at best an upper limit. That figure doesn't count as a value. Halfway along, and roughly relaxed by the potential in the smaller cell, 3 hops whose saddles weren't reached lie at 0.17 eV, 0.43 eV and 0.53 eV. The search broke down there, so that is no result. Every barrier, place, length and energy here, but the perfect crystal's, comes from structures that the learned potential relaxed and DFT didn't. Fixed settings of the search for hops, unless a run says otherwise: BFGS relaxes the defect's forms to 0.015 eV/Å or for 150 steps, whichever comes first. Each hop is first relaxed halfway along, in up to 5 of the roomiest ways past the atoms in between. Only hops that may bear on a barrier, and a few more, get a band, by one of those ways. Another way gets one only if its middle lies below that band's top, so a lower way can be missed. A band starts with 5 to 9 images between its ends, and has springs of 1 eV/Å² and the improved tangent. FIRE moves it to 0.3 eV/Å or for 25 steps, and then, with its top image climbing and looser limits for the others, to 0.04 eV/Å or for 80 steps. A band that passes a resting place is split there. A top image that hasn't settled is then moved on its own, by BFGS. A hop is given up if its ends relax to other places, if over 0.12 eV/Å is left on its top image, or if an atom jumps over 2.2 Å between images. In a larger cell BFGS relaxes each form and saddle to 0.01 eV/Å or for 110 steps, with a saddle kept from moving along its band. Any band still running 120 minutes into the search is stopped, and so is any relaxation at 180 minutes. Within one search, any second potential only recalculates the energies, with no atom moved, and its figures aren't given here."]}, "run_times": {"this_calculation": ["The learned potential PET-MAD, relaxations and nudged elastic bands for an interstitial's hops, then single points of the smaller cell in PET-OMat (71 atoms, at least 17 paths, minima and saddles relaxed again with 281 atoms): 2.1 h on 16 vCPUs (AMD EPYC).", "The learned potential PET-OMat, relaxations and nudged elastic bands for an interstitial's hops, then single points of the smaller cell in PET-MAD (71 atoms, at least 38 paths, minima and saddles relaxed again with 281 atoms): 2.1 h on 16 vCPUs (AMD EPYC).", "Together these used 66 vCPU-hours."]}}